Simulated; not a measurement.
{"formula": "MnZn3", "space_group": "P6_3/mmc", "property": "magnetocrystalline anisotropy and orbital moments", "method": {"name": "r²SCAN with spin–orbit coupling, in the projected form, by second variation, summed by tetrahedra", "program": "dft", "known_error": "On 20 ferromagnetic metals in our tests, given their measured structures and orders, it had the measured easy direction for 16 and the anisotropy constant within a factor of two for 10, but another order can reverse its sign. r²SCAN has no unique form for spins that can tilt. On 60 random magnets with small cells, in the DFT code but with smearing, older PAW data and coarser k-meshes, the spin–orbit part in its multicollinear form, which we trust less, differed from the projected form's by a median of 21%, and had the other sign for 6. In the projected form, second variation came within 10% of self-consistent runs for 56 of the 58 of those that had both."}, "notes": ["The anisotropy is for 0 K, and includes the dipolar energy. We haven't tested the orbital moments against measurements.", "The remaining notes are on the crystal's structure and ground state.", "r²SCAN can give a metal moments that are too large, or that the real one lacks, and can choose the wrong order."], "structure": {"cell": {"a": 5.465, "c": 4.31}, "sites": [["Mn", "2c", "1/3", "2/3", 0.25], ["Zn", "6h", 0.833, 0.666, 0.25]], "relaxed_in": "r²SCAN", "starting_structure": "a calculated one from the Alexandria database"}, "values": {"anisotropy_constant_MJ_per_m3": -0.05, "anisotropy_energy_meV_per_magnetic_atom": -0.017, "easy_plane_at_right_angles_to": "c", "direction_is_clear_of_the_k_point_error": true, "field_that_turns_it_out_of_the_plane_T": 0.17, "spin_magnetisation_T": 0.73, "orbital_moments_μB": {"spins along c": {"Mn": 0.011}, "spins along [120]": {"Mn": 0.009}}}, "ground_state": {"method": "r²SCAN", "program": "dft", "energy_above_hull_meV_per_atom": 0, "magnetic_order": "ferromagnetic"}, "notes_on_the_results": {"notes": ["Spin–orbit coupling is added to the collinear state by second variation. In r²SCAN the spin moments within atomic spheres are Mn 3.70, Zn −0.06 μB.", "The spins lie in the plane at right angles to c. Along c they cost 0.0174 meV per magnetic atom more, so K = −0.050 MJ/m³, to within about 0.009 from the k-points and how they are summed.", "In meV per magnetic atom, the energy along [120] less that along c is made of −0.0297 from spin–orbit coupling in second variation with smearing, +0.0020 from removing the smearing and +0.0102 from the dipolar fields between the atoms (without a sample's shape). Half the change in each element's spin–orbit energy is Mn −0.0032, Zn −0.0267. That splits what two elements cause together equally between them, and would add up to the first part if second order were exact.", "Orbital moments are means over a site's atoms, projected on orthogonalised (Löwdin) atomic orbitals, in second variation, and positive where parallel to the atom's spin.", "It counts as an easy plane, so no magnetic hardness is given.", "The dipolar part is summed over the spin density of the run without spin–orbit coupling. It leaves out each atom's field on itself, taking an atom to be all the points that lie nearest to it. With touching spheres as the atoms, it would be +0.0108 meV per magnetic atom, in place of +0.0102.", "In its projected form, r²SCAN sees the spin density only along the direction that is being tested, so a tilt of the spins away from that direction has no exchange field.", "The finest k-mesh has 3,528 points. The directions' energies are summed on it by tetrahedra, which have no smearing but converge more slowly with the k-mesh. The density, the spin and orbital moments and the elements' shares have a Gaussian smearing of 0.1 eV. The PAW data and the cutoff, of 528 eV, are the defaults of the DFT code.", "The remaining notes are on the crystal's structure and ground state.", "The crystal's relaxation began in space group Cmcm with 8 atoms in the primitive cell, and ended within 0.03 Å of the higher symmetry of space group P6_3/mmc."]}, "run_times": {"this_property": ["r²SCAN single point (8 atoms, 441 k-points, spin-polarised): 12 s on 4 vCPUs (AMD EPYC).", "NumPy and SciPy, dipolar sum over the spin density: 2 s on 4 vCPUs (AMD EPYC).", "r²SCAN single point with force-theorem magnetic anisotropy, continued from the converged state (8 atoms, 441 k-points, 3,528-point k-mesh for the non-self-consistent bands, spin-polarised): 2.2 min on 4 vCPUs (AMD EPYC).", "Together these used 9.9 vCPU-minutes."]}}